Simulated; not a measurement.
{"formula": "Zr2Fe2Al", "space_group": "Cmmm", "property": "optical response and colour of a metal", "method": {"name": "r²SCAN", "program": "dft", "known_error": "In our tests on 21 metals, its reflectance near 633 nm missed the measured one by 4 percentage points in the median, but by 19 to 28 in copper, TiN and AuAl₂, and in an earlier test by 38 in VN."}, "notes": ["The spectrum is that of independent particles, without local fields or spin–orbit coupling. The free electrons' damping isn't calculated, but taken as 0.1 eV. The transitions between bands are smeared by 0.1 eV, and their lifetimes, which would smooth peaks and dips, are left out.", "A reflectance is a flat surface's at normal incidence, and the colour is that of its mirror reflection in daylight. They and ε are means over polarisations. The film is free-standing and has that mean ε, and the sunlight is AM1.5G. The sphere is far smaller than the wavelength, and a value for a range is a mean over photon energy.", "These are the figures of the magnetic order that is given, and can change much with that order. The plasma energy and colour can be far off if the moments are false.", "The lowest plasmon is taken as the first energy at which ε₁ rises through zero with an ε₂ under 2, or under 5 if that zero is sharp. The strongest peak of energy loss can lie far higher. Over 8 eV ε₁ often grazes zero, so the plasmon can be many eV wide, and another zero could have counted. Its energy hasn't been tested against measurement.", "The remaining notes are on the crystal's structure and ground state.", "r²SCAN puts the magnetic metals Cr, Fe and Co too low in energy beside many of their compounds, so one that has been made can seem unstable, most of all where that element is among its competing phases.", "r²SCAN can give a metal moments that are too large, or that the real one lacks, and can choose the wrong order."], "structure": {"cell": {"a": 3.616, "b": 13.663, "c": 3.463}, "sites": [["Zr", "4i", 0, 0.1269, 0], ["Fe", "4j", 0, 0.3041, 0.5], ["Al", "2c", 0.5, 0, 0.5]], "relaxed_in": "r²SCAN", "starting_structure": "a guess, made by putting other elements into a structure that a learned potential had relaxed, and scaling its cell"}, "values": {"unscreened_plasma_energy_of_free_electrons_eV": 3.97, "least_unscreened_plasma_energy_over_polarisations_eV": 2.73, "polarisation_of_plasmon_and_onset": "along a", "lowest_plasmon_eV": 15.63, "interband_onset_eV": null, "reflectance_percent": {"450 nm": 53, "550 nm": 60, "633 nm": 58, "650 nm": 58}, "permittivity_at_633_nm": {"ε1": 2.7, "ε2": 28}, "interband_ε2": {"0.5 eV": 49, "0.75 eV": 38, "1 eV": 33, "1.25 eV": 28, "1.5 eV": 27, "2 eV": 28, "3 eV": 17, "5 eV": 9.1}, "colour_CIELAB": {"L*": 81, "a*": -2, "b*": 5, "C*": 5}, "sunlight_absorbed_by_an_opaque_piece_percent": 42, "daylight_through_a_10_nm_film_percent": 17, "width_of_hyperbolic_range_eV": 0.0, "absorption_of_a_small_sphere_in_water_um2_per_um3": {"400 to 700 nm": 13, "700 to 1350 nm": 4.3}, "mean_interband_ε2_from_800_to_2500_nm": 34}, "ground_state": {"method": "r²SCAN", "program": "dft", "energy_above_hull_meV_per_atom": 169, "magnetic_order": "ferromagnetic"}, "notes_on_the_results": {"notes": ["The free electrons' plasma energy is 3.97 eV (4.8 along a, 2.7 along b and 4.1 along c). The plasmon is given for light polarised along a, where the crystal conducts best. That polarisation's ε₁ first rises through zero at 1.60 eV, but with an ε₂ of 28 that is too damped to count as a plasmon. The lowest zero that is sharp, or has little loss, is the plasmon at 15.63 eV.", "For light polarised along a, the ε₂ of the transitions between bands is already over 1 at 0.3 eV, the lowest energy that is looked at, so no onset is given. A clear window, in which it stays under 1 just above the plasmon, is looked for only where the plasmon lies under 5 eV.", "At 633 nm, by axis, ε is −1.5 + 26i along a, 5.6 + 30i along b and 4.0 + 29i along c.", "The absorption of a small sphere of it in water has no strong, clear peak between 0.5 and 5 eV, but rises to 59 μm² per μm³ by 5 eV. The sphere's plasmon needs ε₁ near −3.5 and a small ε₂.", "From 0.45 eV to 1.60 eV, ε₁ is negative for one polarisation and positive for another, and that is the widest of several such stretches. But to count as hyperbolic it has to be larger in size than ε₂ in both, and no such range is 0.05 eV wide. Within that stretch it comes nearest at 0.77 eV, where ε is −17 + 50i along a, 10 + 29i along b and −7.3 + 45i along c."]}, "run_times": {"this_property": ["r²SCAN single point with independent-particle optics (5 atoms, 1,024 k-points, 256-point k-mesh for the optics, 79 bands, k·p interpolation between the k-points, spin-polarised): 2.2 min on 4 vCPUs (Intel Xeon)."]}}